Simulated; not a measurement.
{"formula": "Sc3Fe2Ge7", "space_group": "Cmmm", "property": "relaxed structure and formation energy", "method": {"name": "r²SCAN", "program": "dft", "known_error": "On magnetic metals in our tests, it missed measured formation enthalpies by 0.08 eV per atom and volumes by 2% on average. Its competing phases and elements may have used any of our builds. Put on one zero, their energies agreed within 0.13 meV per atom in nine of ten, but about one magnetic run in fifty ended in another state."}, "notes": ["A learned potential took the relaxation's first steps, and DFT finished it. No distortion of lower symmetry was looked for, except any that an order of spins or orbitals brings, so the crystal may be unstable against one.", "The hull is built from a list of measured and predicted phases of these elements, in the same method. Most of those were relaxed by a learned potential and then loosely by DFT, which in a few left the potential's cell as it was.", "In our tests the cohesive energies of 22 transition metals missed by 0.4 eV per atom on average, and a compound carries its elements' errors in proportion.", "The states at the Fermi level are averaged over about 0.1 eV.", "A label such as Sc1 counts that element's sites, in the structure's order.", "The formation energy is relative to hcp Sc (ferromagnetic in r²SCAN, unlike the real metal; the moments lower that metal by about 40 meV per Sc atom), ferromagnetic bcc Fe and diamond Ge.", "Our list of phases has no other structure of this formula, so none was compared.", "r²SCAN puts the magnetic metals Cr, Fe and Co too low in energy beside many of their compounds, so one that has been made can seem unstable, most of all where that element is among its competing phases. In our tests, the formation energies of CoSb, Co₂P, Zr₂Co, HfCo₂, FeGe, FeSi and Cr₃Si lay about 0.1 to 0.2 eV per atom above measured ones, but those of Pt's alloys with Cr or Fe (CrPt₃, FePt, FePt₃ and Fe₃Pt) lay about as far below.", "r²SCAN can give a metal moments that are too large, or that the real one lacks, and can choose the wrong order."], "values": {"formation_energy_eV_per_atom": -0.331, "energy_above_hull_meV_per_atom": 143, "cohesive_energy_eV_per_atom": 4.38, "band_gap_eV": 0.0, "states_at_fermi_level_per_eV_per_atom": 0.5, "unenhanced_sommerfeld_coefficient_mJ_per_K2_per_mol_of_atoms": 1.18, "density_g_per_cm3": 6.14, "volume_Å3_per_atom": 17.01, "magnetic_order": "antiferromagnetic", "kind_of_order_is_decided_in_this_method": true, "net_moment_μB_per_formula_unit": 0.0, "dimensions_of_bonding": 3, "is_polar": false, "nearest_neighbours_Å": {"Fe–Ge": 2.25, "Sc–Ge": 2.9}, "neighbours": {"Sc1": "12 Ge (8 at 2.90 and 4 at 3.05 Å) and 2 Fe at 3.13 Å", "Sc2": "10 Ge (6 at 3.03, 2 at 3.06 and 2 at 3.17 Å) and 4 Fe at 3.20 Å", "Fe": "5 Ge (2 at 2.25, 1 at 2.26 and 2 at 2.28 Å) and 5 Sc (1 at 3.13 and 4 at 3.20 Å)", "Ge1": "4 Sc at 2.90 Å and 8 Ge (4 at 2.96 and 4 at 2.99 Å) [cuboctahedron]", "Ge2": "1 Fe at 2.26 Å, 2 Ge at 2.52 Å and 6 Sc (4 at 3.03 and 2 at 3.06 Å)", "Ge3 and Ge4": "2 Fe at 2.25 to 2.28 Å (125 to 133° apart), 6 Ge at 2.90 to 2.99 Å and 4 Sc at 2.90 to 3.17 Å"}, "shortest_distances_of_other_pairs_Å": {"Sc–Sc": 3.84}, "lowest_mixture_of_other_formulas": [{"formula": "ScGe", "space_group": "Cmcm", "share_of_atoms": 0.444, "formation_energy_eV_per_atom": -0.895, "structure_is_from": "the Materials Project"}, {"formula": "ScFe6Ge6", "space_group": "P6/mmm", "share_of_atoms": 0.361, "formation_energy_eV_per_atom": -0.21, "structure_is_from": "the Materials Project"}, {"formula": "Ge", "share_of_atoms": 0.194}], "energy_above_that_mixture_meV_per_atom": 143}, "structure": {"cell": {"a": 4.182, "b": 24.356, "c": 4.007}, "sites": [["Sc", "2a", 0, 0, 0], ["Sc", "4j", 0, 0.316, 0.5], ["Fe", "4i", 0, 0.1285, 0], ["Ge", "2c", 0.5, 0, 0.5], ["Ge", "4i", 0, 0.2212, 0], ["Ge", "4i", 0, 0.4091, 0], ["Ge", "4j", 0, 0.0862, 0.5]], "relaxed_in": "r²SCAN", "before_relaxation": {"source": "a calculated one from the Alexandria database", "space_group": "P2/m", "cell": {"a": 4.161, "b": 4.076, "c": 12.366, "beta": 99.6}, "sites": [["Sc", "1a", 0, 0, 0], ["Sc", "2n", 0.316, 0.5, 0.6322], ["Fe", "2m", 0.1299, 0, 0.2554], ["Ge", "1e", 0.5, 0.5, 0], ["Ge", "2m", 0.2204, 0, 0.4404], ["Ge", "2m", 0.4092, 0, 0.8233], ["Ge", "2n", 0.0891, 0.5, 0.1737]]}}, "notes_on_the_results": {"notes": ["The crystal's relaxation began in space group P2/m with 12 atoms in the primitive cell, and ended within 0.03 Å of the higher symmetry of space group Cmmm."]}, "run_times": {"relaxation_and_ground_state": ["The learned potential PET-OMat, first guess at the structure, which DFT may not use (12 atoms): 14 s on 4 vCPUs (AMD EPYC).", "r²SCAN single point, 2 runs (12 atoms): 23 s (50 k-points, spin-polarised) and 28 s (240 k-points, light settings) on 4 vCPUs.", "r²SCAN single point, 22 runs (spin-polarised, light settings): from 9 s (12 atoms, 196 k-points) to 82 s (24 atoms, 96 k-points) on 16 vCPUs, summing to 11 min.", "r²SCAN relaxation, 12 runs: from 20 s (12 atoms, 196 k-points, 8 steps) to 2.7 min (24 atoms, 108 k-points, spin-polarised, 7 steps) on 16 vCPUs, summing to 16 min.", "r²SCAN single point with band energies (24 atoms, 240 k-points, bands at 150 k-points, spin-polarised): 3.5 min on 16 vCPUs (Intel Xeon).", "Together these used 8.3 vCPU-hours."]}}